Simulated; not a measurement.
{"formula": "Y5In3", "space_group": "P6_3/mcm", "property": "surface energy and work function", "of": {"face": "(0 0 0 1)", "terminations": ["Y3In3, with 2 Y at 1.66 Å beneath it as cut", "2 Y, with Y3In3 at 1.66 Å beneath it as cut"]}, "method": {"name": "r²SCAN on a slab", "program": "dft", "known_error": "In our r²SCAN tests, work functions were 0.2 eV too low on average and up to 0.7 (37 faces of 16 crystals), and five elements' mean surface energies within 21% of measurement; compounds' are untested."}, "notes": ["The surface stress is rough: in our test on one face of a metal, it went from 0.8 to 1.9 N/m with the mesh and the thickness.", "The cut breaks 19.7 Y–Y (3.31 to 3.96 Å) and 16.9 Y–In (3.22 to 3.62 Å) bonds per nm², for the two new faces together.", "The slab's two sides differ, so its energy and stress are their means, and any pair of numbers is in the order of the terminations.", "The slab is bare and stoichiometric. A learned potential (PET-OMat) chose its cut and starting positions, from which r²SCAN relaxed it, with its middle held. A reconstruction may have been missed, and no other thickness was tried."], "structure": {"cell": {"a": 9.057, "c": 6.628}, "sites": [["Y", "4d", "1/3", "2/3", 0], ["Y", "6g", 0.2401, 0, 0.25], ["In", "6g", 0.5996, 0, 0.25]], "relaxed_in": "r²SCAN", "starting_structure": "a calculated one from the Open Quantum Materials Database", "slab": {"atoms": 32, "thickness_A": 13.3, "surface_cell": {"a": 9.06, "b": 9.06, "gamma": 120.0}}}, "values": {"mean_surface_energy_J_per_m2": 1.02, "work_function_eV": [3.66, 2.48], "mean_tensile_surface_stress_averaged_over_directions_N_per_m": 0.1, "outer_atoms_move_out_from_slab_middle_A": [{"Y": -0.34, "In": -0.3}, {"Y": -0.01}]}, "ground_state": {"method": "r²SCAN", "program": "dft", "energy_above_hull_meV_per_atom": 21, "magnetic_order": "none"}, "notes_on_the_results": {"notes": ["Another cut of this face gives 1.01 J/m².", "The remaining notes are on the crystal's structure and ground state.", "Another structure of this formula, one built by analogy in space group I4/mcm, lies 18 meV per atom below the crystal."]}, "run_times": {"this_property": ["The learned potential PET-OMat, first guess at the structure, which DFT may not use (16 atoms): 8 s on 4 vCPUs (AMD EPYC).", "The learned potential PET-OMat, screening and relaxations of candidate slabs, 4 runs (at most 112 atoms): from 1.7 min (1 face) to 5.5 min (12 faces) on 16 vCPUs (AMD EPYC), summing to 11 min.", "r²SCAN relaxation in a fixed cell, 4 runs (cell with vacuum, 5 steps): from 35 s (32 atoms, 16 k-points) to 1.8 min (48 atoms, 16 k-points) on 16 vCPUs (AMD EPYC), summing to 5.0 min.", "r²SCAN single point, 8 runs: from 11 s (16 atoms, 360 k-points) to 1.8 min (48 atoms, 30 k-points, cell with vacuum) on 16 vCPUs (AMD EPYC), summing to 7.2 min.", "Together these used 6.2 vCPU-hours.", "These runs were for 4 cuts of its faces together."]}}